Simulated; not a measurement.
{"formula": "CoGe2", "space_group": "Pnnm", "property": "magnetic ground state among collinear orders", "method": {"name": "r²SCAN", "program": "dft", "known_error": "On metals of V to Ni other than oxides and halides in our tests, it told rightly whether a magnet has a net moment or is an antiferromagnet in 82 of 96, made strong magnets' net moments 14% too large on average, and gave moments to 13 of 22 that have no magnetic order. Its competing phases and elements may have used any of our builds. Put on one zero, their energies agreed within 0.13 meV per atom in nine of ten, but about one magnetic run in fifty ended in another state."}, "notes": ["The moments are spins alone, and a site's is that within a sphere whose radius is about 0.4 of its atom's shortest bond.", "The polarisation is averaged over about 0.1 eV.", "Moments that are too large can reverse the polarisation's sign, as they do in iron.", "r²SCAN puts the magnetic metals Cr, Fe and Co too low in energy beside many of their compounds, so one that has been made can seem unstable, most of all where that element is among its competing phases.", "In our tests r²SCAN made most magnetic metals' net moments too large, a few by over half. A weak moment can be several times too large, and even a large one may not be real."], "caution": "Some of these results are doubtful; see the notes after them.", "values": {"magnetic_order": "ferromagnetic", "kind_of_order_is_decided_in_this_method": true, "net_moment_μB_per_formula_unit": 0.96, "magnetisation_T": 0.24, "site_moments_μB": {"Co": 0.99}, "spin_polarisation_at_fermi_level_percent": 26, "list_of_orders": [{"order": "parallel spins", "energy_meV_per_magnetic_atom": 0}, {"order": "spins opposed in none of the Co–Co pairs at 2.95 Å, half at 4.23 Å and none at 5.37 Å", "energy_meV_per_magnetic_atom": 18.5}, {"order": "spins opposed in none of the Co–Co pairs at 2.95 Å, half at 4.23 Å and all at 5.37 Å (0.8 μB on Co)", "energy_meV_per_magnetic_atom": 28}, {"order": "spins opposed in none of the Co–Co pairs at 2.95 Å, all at 4.23 Å and none at 5.37 Å", "energy_meV_per_magnetic_atom": 31}, {"order": "spins opposed in all of the Co–Co pairs at 2.95 Å, half at 4.23 Å and all at 5.37 Å (0.6 μB on Co)", "energy_meV_per_magnetic_atom": 108}]}, "structure": {"cell": {"a": 5.366, "b": 5.843, "c": 2.952}, "sites": [["Co", "2a", 0, 0, 0], ["Ge", "4g", 0.3894, 0.1997, 0]], "relaxed_in": "r²SCAN", "starting_structure": "a calculated one from the Alexandria database"}, "ground_state": {"method": "r²SCAN", "program": "dft", "energy_above_hull_meV_per_atom": 144}, "notes_on_the_results": {"notes": ["By their coarse meshes of k-points, the list's energies can be several meV off.", "Another structure of this formula, one from the Materials Project in space group Cmce, lies 84 meV per atom below the crystal.", "This is the lowest state found from 12 collinear starts. The list's distances and energies, per Co, are from rougher runs with fewer k-points, on the structure relaxed from parallel spins. With the two compared states relaxed and with the full k-points, the best other state, which has no moments, lies 22 meV per Co higher. An order that turns over less often, as with two layers up and two down, or unevenly, as with one spin in four, lies closer to parallel spins, at +17.9 meV per Co with the full k-points, but isn't counted as the best other state. The list leaves out further states, from +43 up."]}}